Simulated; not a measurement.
{"formula": "C3H8S2", "space_group": "P2_1/c", "property": "band gap", "method": {"name": "HSE06, without phonons or spin–orbit coupling, but for the values that name the coupling", "program": "dft", "known_error": "In our tests on crystals of molecules or rare-gas atoms, HSE06's gap was 2 to 4.6 eV narrower than our G₀W₀'s and 3.8 narrower than one measured band gap, though 0.3 above one edge of absorption."}, "notes": ["HSE06's band edges were sought on its k-mesh, at points where the ground state's bands lie at or near their edges, and where its own levels pointed to a narrower gap. So a place that symmetry doesn't fix is usually taken from those bands, and is only rough.", "Coordinates of k are in the reciprocal axes of the conventional cell."], "values": {"band_gap_eV": 5.19, "gap_type": "indirect", "valence_top_at": "zone-boundary point k = (0, 0.5, 0)", "conduction_bottom_at": "near k = (0.07, 0, 0.29)", "least_direct_gap_eV": 5.24, "least_direct_gap_at": "near k = (0.07, 0, 0.29)", "band_gap_with_spin_orbit_eV": 5.19}, "structure": {"cell": {"a": 6.812, "b": 10.389, "c": 7.793, "beta": 108.54}, "sites": [["C", "4e", 0.0824, 0.2153, 0.2195], ["C", "4e", 0.2264, 0.6084, 0.9334], ["C", "4e", 0.4098, 0.5631, 0.6689], ["H", "4e", 0.0355, 0.6648, 0.2386], ["H", "4e", 0.0816, 0.1807, 0.087], ["H", "4e", 0.2333, 0.1976, 0.3197], ["H", "4e", 0.2395, 0.6617, 0.0576], ["H", "4e", 0.2616, 0.5074, 0.9689], ["H", "4e", 0.2502, 0.5539, 0.5799], ["H", "4e", 0.4706, 0.0308, 0.2235], ["H", "4e", 0.4953, 0.1018, 0.9082], ["S", "4e", 0.0374, 0.1137, 0.7159], ["S", "4e", 0.4221, 0.676, 0.8475]], "relaxed_in": "r²SCAN+rVV10", "starting_structure": "a calculated one from the Materials Project"}, "ground_state": {"method": "r²SCAN+rVV10", "program": "dft", "energy_above_hull_meV_per_atom": 65, "band_gap_eV": 4.21, "magnetic_order": "none"}, "notes_on_the_results": {"notes": ["Spin–orbit coupling doesn't change the gap in r²SCAN on this structure, and so is taken not to change HSE06's."]}, "run_times": {"this_property": ["HSE06 single point with band energies (52 atoms, 12 k-points, bands at 7 k-points): 23 s on 16 vCPUs (AMD EPYC).", "r²SCAN single point, 2 runs (52 atoms): 5 s (20 k-points) and 11 s (90 k-points) on 16 vCPUs (AMD EPYC).", "r²SCAN single point with band energies, 3 runs (52 atoms, 20 k-points): from 8 s (bands at 26 k-points) to 15 s (bands at 60 k-points) on 16 vCPUs (AMD EPYC), summing to 34 s.", "r²SCAN+SOC single point with band energies (52 atoms, 20 k-points, with a search for the band edges over many further k-points): 19 s on 16 vCPUs (AMD EPYC).", "Together these used 25 vCPU-minutes.", "Of these, the runs added for a study of the band edges with spin–orbit coupling (methods run: r²SCAN, r²SCAN+SOC) used 18 vCPU-minutes.", "A calculation may also rest on runs that weren't added for it."]}}